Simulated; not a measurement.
{"formula": "Na3Li3In2F12", "space_group": "Ia-3d", "property": "elastic stiffness", "method": {"name": "r²SCAN, from the stresses under strains of about 1% with the atoms relaxed, at 0 K", "program": "dft", "known_error": "In our tests of r²SCAN on semiconductors and insulators without moments, the bulk modulus was typically 6% from the measured one (167 crystals), and the shear modulus 4%, mostly too high (57)."}, "notes": ["The constants are the independent ones, in Voigt's notation.", "The first three moduli are a polycrystal's, as Hill's means of Reuss's and Voigt's bounds, and they give the sound speeds and the Debye temperature. The hydrostatic bulk modulus is a single crystal's, in the limit of zero pressure. The minimum conductivity is Cahill's estimate of what vibrations alone would carry in the same solid fully disordered, at high temperature, and isn't the crystal's.", "An elastically stable crystal can still have unstable vibrations.", "The remaining notes are on the crystal's structure and ground state.", "The gap of a halide in r²SCAN is typically 25 to 35% too narrow, by our tests."], "structure": {"cell": {"a": 12.599}, "sites": [["Na", "24c", 0.125, 0, 0.25], ["Li", "24d", 0.375, 0, 0.25], ["In", "16a", 0, 0, 0], ["F", "96h", 0.0305, 0.055, 0.6524]], "relaxed_in": "r²SCAN", "starting_structure": "a measured one from the Crystallography Open Database"}, "values": {"bulk_modulus_GPa": 43.9, "shear_modulus_GPa": 20.8, "young_modulus_GPa": 53.8, "poisson_ratio": 0.3, "elastically_stable": true, "elastic_constants_GPa": {"C11": 75.7, "C12": 28.1, "C44": 19.0}, "density_g_per_cm3": 3.64, "hydrostatic_bulk_modulus_GPa": 43.9, "bulk_modulus_bounds_GPa": [43.9, 43.9], "shear_modulus_bounds_GPa": [20.6, 20.9], "universal_anisotropy_index": 0.07, "bulk_over_shear_modulus": 2.12, "young_moduli_along_x_y_z_GPa": [60.5, 60.5, 60.5], "linear_compressibilities_along_x_y_z_per_TPa": [7.58, 7.58, 7.58], "longitudinal_sound_speed_km_per_s": 4.44, "transverse_sound_speed_km_per_s": 2.39, "mean_sound_speed_km_per_s": 2.67, "debye_temperature_K": 342, "minimum_lattice_thermal_conductivity_W_per_m_K": 0.95}, "ground_state": {"method": "r²SCAN", "program": "dft", "energy_above_hull_meV_per_atom": 0, "magnetic_order": "none"}, "run_times": {"this_property": ["r²SCAN relaxation in a fixed cell for the elastic constants, 3 runs (80 atoms, 3×3×3 k-mesh): from 12 s (1 step) to 36 s (4 steps) on 16 vCPUs (AMD EPYC), summing to 81 s."]}}